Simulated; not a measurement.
{"formula": "Y2AgIn2", "space_group": "C2/m", "property": "optical response and colour of a metal", "method": {"name": "r²SCAN", "program": "dft", "known_error": "In our tests on 21 metals, its reflectance near 633 nm missed the measured one by 4 percentage points in the median, but by 19 to 28 in copper, TiN and AuAl₂, and in an earlier test by 38 in VN."}, "notes": ["The spectrum is that of independent particles, without local fields or spin–orbit coupling. The free electrons' damping isn't calculated, but taken as 0.1 eV. The transitions between bands are smeared by 0.1 eV, and their lifetimes, which would smooth peaks and dips, are left out.", "A reflectance is a flat surface's at normal incidence, and the colour is that of its mirror reflection in daylight. They and ε are means over polarisations. The film is free-standing and has that mean ε, and the sunlight is AM1.5G. The sphere is far smaller than the wavelength, and a value for a range is a mean over photon energy. The dip is the lowest clear local minimum from 390 to 750 nm, and its place is only rough.", "r²SCAN puts the filled d bands of Ag too high, so any transitions from them begin too low, in a true metal by some tenths of an eV.", "The lowest plasmon is taken as the first energy at which ε₁ rises through zero with an ε₂ under 2, or under 5 if that zero is sharp. The strongest peak of energy loss can lie far higher. Over 8 eV ε₁ often grazes zero, so the plasmon can be many eV wide, and another zero could have counted. Its energy hasn't been tested against measurement."], "structure": {"cell": {"a": 11.152, "b": 4.663, "c": 10.969, "beta": 116.33}, "sites": [["Y", "4i", 0.0162, 0, 0.3336], ["Y", "4i", 0.1771, 0, 0.1033], ["Ag", "4i", 0.2797, 0, 0.6609], ["In", "4i", 0.3564, 0, 0.431], ["In", "4i", 0.4669, 0, 0.1158]], "relaxed_in": "r²SCAN", "starting_structure": "a calculated one from the Alexandria database"}, "values": {"unscreened_plasma_energy_of_free_electrons_eV": 2.82, "least_unscreened_plasma_energy_over_polarisations_eV": 2.2, "polarisation_of_plasmon_and_onset": "in the direction in which the crystal conducts best", "lowest_plasmon_eV": 11.95, "interband_onset_eV": null, "reflectance_percent": {"450 nm": 39, "550 nm": 42, "633 nm": 48, "650 nm": 50}, "permittivity_at_633_nm": {"ε1": -2.2, "ε2": 11}, "dip_in_reflectance": {"wavelength_nm": 400, "reflectance_percent": 36}, "interband_ε2": {"0.5 eV": 57, "0.75 eV": 45, "1 eV": 38, "1.25 eV": 26, "1.5 eV": 17, "2 eV": 10, "3 eV": 8.6, "5 eV": 8.3}, "plasmonic_quality_−ε1/ε2_at_633_nm": 0.21, "colour_CIELAB": {"L*": 71, "a*": 2, "b*": 4, "C*": 4}, "sunlight_absorbed_by_an_opaque_piece_percent": 46, "daylight_through_a_10_nm_film_percent": 40, "width_of_hyperbolic_range_eV": 0.0, "absorption_of_a_small_sphere_in_water_um2_per_um3": {"400 to 700 nm": 22, "700 to 1350 nm": 7.0}, "mean_interband_ε2_from_800_to_2500_nm": 35}, "ground_state": {"method": "r²SCAN", "program": "dft", "energy_above_hull_meV_per_atom": 22, "magnetic_order": "none"}, "notes_on_the_results": {"notes": ["The free electrons' plasma energy is 2.82 eV (3.3 along b, 2.8 at 29° from a and 2.2 at 56° from c). The plasmon is given for light polarised in the direction in which the crystal conducts best. That polarisation's ε₁ first rises through zero at 2.01 eV, but with an ε₂ of 10 that is too damped to count as a plasmon. The lowest zero that is sharp, or has little loss, is the plasmon at 11.95 eV.", "For light polarised in the direction in which the crystal conducts best, the ε₂ of the transitions between bands is already over 1 at 0.3 eV, the lowest energy that is looked at, so no onset is given. A clear window, in which it stays under 1 just above the plasmon, is looked for only where the plasmon lies under 5 eV.", "At 633 nm, by axis, ε is −4.9 + 12i at 14° from a, −1.4 + 8.8i at 12° from c and −0.47 + 11i along b. Depending on the polarisation, the reflectance runs from 44 to 55%, a contrast of 12 points by the unrounded values.", "The absorption of a small sphere of it in water has no strong, clear peak between 0.5 and 5 eV, but rises to 60 μm² per μm³ by 5 eV. The sphere's plasmon needs ε₁ near −3.5 and a small ε₂.", "From 2.01 eV to 3.02 eV, ε₁ is negative for one polarisation and positive for another, and that is the widest of several such stretches. But to count as hyperbolic it has to be larger in size than ε₂ in both, and no such range is 0.05 eV wide. Within that stretch it comes nearest at 2.44 eV, where ε is −2.2 + 10i nearly perpendicular to the bc plane and 2.7 + 10i along b."]}, "run_times": {"this_property": ["r²SCAN single point with independent-particle optics (10 atoms, 240 k-points, 120-point k-mesh for the optics, 159 bands, k·p interpolation between the k-points): 76 s on 16 vCPUs (Intel Xeon)."]}}